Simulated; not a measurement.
{"material": "amorphous Zr₃₆Al₂₆Nb₂₃Y₁₅ oxide", "nominal_atomic_percent": {"Al": 8.93, "Nb": 7.9, "O": 65.64, "Y": 5.15, "Zr": 12.37}, "how_its_cells_were_made": "The learned potential PET-MAD-S 1.6 cooled 6 melts of about 100 atoms (starting temperature 3800 to 4400 K) at 84 to 97 K/ps, with its pressure corrected to DFT's, to 45% of their starting temperature, and then to 300 K in a few ps. VASP, in r²SCAN+rVV10 without spin, then relaxed each glass's atoms and volume at 0 K. Springs kept the hot anions from pairing. So fast a quench leaves more disorder than a real glass has, and the composition may really crystallise or unmix.", "cell": "Number 1 of 6. One cell's values scatter about the glass's.", "atoms_in_the_cell": {"Al": 9, "Nb": 8, "O": 65, "Y": 5, "Zr": 12}, "structure": {"method": "A learned potential's quench, last relaxed in r²SCAN+rVV10 by our DFT code.", "cubic_cell_side_angstrom": 10.721, "positions_angstrom": {"Al": [[8.08, 10.16, 7.88], [6.12, 0.76, 5.63], [9.99, 2.37, 2.86], [3.45, 5.58, 9.61], [1.71, 9.19, 2.57], [1.85, 2.24, 4.68], [2.17, 9.96, 5.3], [9.33, 0.57, 5.25], [4.83, 3.76, 3.84]], "Nb": [[9.37, 5.74, 3.54], [0.46, 1.16, 7.58], [0.0, 6.34, 9.63], [3.61, 7.19, 3.98], [7.33, 2.82, 8.77], [6.76, 9.57, 1.02], [5.16, 5.71, 6.98], [2.16, 8.42, 8.28]], "O": [[3.98, 5.26, 0.63], [5.36, 7.51, 3.26], [3.37, 4.97, 7.38], [8.92, 6.06, 9.06], [3.31, 2.92, 3.64], [8.58, 7.49, 6.47], [0.14, 2.92, 8.05], [0.9, 9.41, 4.18], [0.6, 4.73, 10.48], [1.43, 1.87, 0.38], [10.37, 5.3, 5.29], [9.59, 2.62, 1.18], [4.99, 1.41, 6.87], [2.8, 0.74, 4.72], [2.55, 7.62, 2.49], [9.69, 7.54, 3.67], [6.71, 2.42, 0.02], [3.99, 2.02, 1.34], [8.27, 8.98, 9.12], [1.89, 7.31, 6.69], [4.26, 5.34, 3.2], [7.89, 5.35, 4.97], [7.89, 5.66, 2.21], [6.57, 5.05, 0.05], [0.21, 1.43, 5.62], [5.64, 0.04, 1.79], [0.86, 2.85, 3.36], [6.61, 9.97, 6.82], [3.84, 9.18, 7.86], [8.54, 10.21, 0.93], [8.71, 3.57, 9.79], [5.94, 3.83, 2.25], [2.27, 1.3, 8.05], [5.53, 10.37, 4.42], [0.32, 9.53, 1.6], [8.04, 3.55, 7.06], [5.58, 3.53, 8.55], [0.02, 5.18, 2.49], [6.31, 7.66, 0.74], [0.18, 8.2, 8.52], [6.89, 5.82, 7.55], [3.23, 3.76, 9.52], [10.17, 7.38, 0.27], [9.57, 0.79, 3.44], [5.04, 7.08, 5.8], [4.29, 1.33, 9.55], [3.36, 8.79, 4.85], [2.15, 6.78, 9.43], [8.83, 9.62, 4.86], [2.2, 3.22, 6.12], [8.63, 3.4, 3.41], [7.8, 1.42, 5.55], [4.82, 6.45, 8.83], [2.26, 5.78, 4.46], [2.91, 10.41, 2.08], [1.99, 9.71, 9.85], [7.46, 8.9, 2.76], [5.75, 2.19, 4.27], [5.43, 4.29, 5.54], [0.16, 5.61, 7.69], [7.36, 0.99, 8.51], [10.37, 0.8, 9.3], [1.39, 9.88, 6.88], [9.56, 10.58, 7.0], [5.84, 9.67, 9.96]], "Y": [[7.0, 7.07, 9.45], [10.42, 8.46, 6.04], [10.22, 9.5, 10.25], [2.12, 4.55, 2.45], [6.77, 8.51, 4.86]], "Zr": [[7.82, 3.77, 1.18], [2.83, 0.58, 0.19], [4.33, 0.87, 3.19], [10.69, 2.82, 10.14], [5.14, 10.57, 8.37], [5.73, 5.99, 1.79], [9.4, 9.54, 2.84], [1.53, 5.24, 6.26], [3.6, 2.78, 7.71], [8.92, 5.6, 6.92], [7.36, 3.39, 5.06], [4.86, 3.28, 0.09]]}}, "density": {"method": "The volume that VASP's r²SCAN+rVV10 gave after the learned potential's quench.", "known_error": "It was 4% from the measured density (root mean square) in 45 oxide glasses and dense films.", "g_per_cm3": 4.8}, "thermal_conductivity": {"method": "Calculated by the harmonic theory of Allen and Feldman, in r²SCAN+rVV10 without spin, by our plane-wave PAW DFT code. That relaxed the cell's atoms again at its volume, to 0.003 eV/Å, and found its force constants by perturbation theory, at 500 eV and Γ. They were interpolated to 4×4×4 wavevectors, with the long-ranged forces of the Born charges. A mode's diffusivity sums its couplings to the others by the heat flux, and we gave that sum's delta function a Gaussian's standard deviation of 1.2 meV, which is four spacings of the lower half of the modes. The modes have Bose–Einstein statistics, and the structure is frozen at every temperature. Anharmonicity, the long free paths of sound waves, any electrons' heat and a film's interfaces are left out.", "known_error": "It usually reads low, and it failed its check on films. For about 55 bulk oxide glasses at room temperature, it gave a median 0.8 of the measured value, and 0.65 to 1.1 for eight in ten. About a quarter of those were measured as diffusivities, which we multiplied by our own heat capacities. For 19 oxide and nitride films the median was 0.8 too, but that range was 0.5 to 1.6, and it predicted the changes between one laboratory's films no better than assuming none. In–Zn and In–Ga–Zn oxides read 0.45 to 0.75, and no oxide of Hf or Zr could be checked. Other temperatures are nearly unchecked, and the cold values can be much lower still, as Si₃N₄'s was at 100 K.", "at_300_k_w_per_m_k": 0.98, "along_x_y_and_z_at_300_k_w_per_m_k": [0.978, 0.951, 1.01], "by_temperature_w_per_m_k": {"100 K": 0.467, "150 K": 0.661, "200 K": 0.803, "250 K": 0.906, "300 K": 0.98, "400 K": 1.08, "500 K": 1.13, "600 K": 1.16}}, "dielectric_response": {"method": "Perturbation theory in r²SCAN+rVV10 by our DFT code, on a shifted 2×2×2 mesh, with the ions' part from the harmonic modes at Γ. One soft mode can dominate that part in a cell.", "known_error": "These weren't themselves checked against measurements. In 356 oxide cells both constants were a median 2% above those of a method in VASP, whose static constant erred by about 25% against measured oxides. That one was 1.6 to 1.8 times too high for five of nine films with much La or Zr, and only 0.4 to 0.6 of the four highest measured constants, those of Nb₂O₅, SrTa₂O₆, LaLuO₃ and a bismuth borate.", "electronic_dielectric_constant": 4.19, "static_dielectric_constant": 19.7, "mean_born_charges_e": {"Al": 3.03, "Nb": 5.59, "O": -2.35, "Y": 4.0, "Zr": 5.07}}, "run_times": ["r²SCAN+rVV10 relaxation, perturbation theory with a field and Allen–Feldman sums in our DFT code (99 atoms): 511 s on 16 vCPUs (AMD EPYC)."]}